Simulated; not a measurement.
{"formula": "Sr3CuGa3", "space_group": "C2/m", "property": "Bader charges", "method": {"name": "r²SCAN, with Bader's analysis of the density", "program": "our DFT code", "known_error": "In our tests on over 100 crystals, our DFT code's and VASP's mean charges of an element differed by 0.01 e in the median, and by about 0.3 e at most, in perchlorates, where our DFT code's match a calculation with all the electrons."}, "notes": ["Sites are numbered by element in the order of the structure's list, and are given only where an element's atoms differ by 0.05 e or more.", "A Bader charge is not an oxidation state: in a salt it's usually smaller, and in an alloy it also counts how the atoms share the space.", "Our own script averages the atoms' charges, and gives any maximum of the density on a bond between two like atoms of a non-metal or metalloid to those atoms.", "Electrons between the atoms, as in an electride, count as an atom's unless the density has a maximum there."], "values": {"mean_charges_e": {"Sr": 1.29, "Cu": -0.75, "Ga": -1.04}, "charges_of_unlike_sites_e": {"Ga1": -0.59, "Ga2": -1.3, "Ga3": -1.22}, "mean_basin_volumes_Å3": {"Sr": 22.1, "Cu": 22.6, "Ga": 33.8}}, "structure": {"cell": {"a": 11.871, "b": 4.348, "c": 15.577, "beta": 108.72}, "sites": [["Sr", "4i", 0.0113, 0, 0.3878], ["Sr", "4i", 0.1112, 0, 0.9225], ["Sr", "4i", 0.2406, 0, 0.2333], ["Cu", "4i", 0.2843, 0, 0.6148], ["Ga", "4i", 0.3035, 0, 0.4589], ["Ga", "4i", 0.4013, 0, 0.9216], ["Ga", "4i", 0.4609, 0, 0.7634]], "relaxed_in": "r²SCAN", "starting_structure": "a calculated one from the Alexandria database"}, "ground_state": {"method": "r²SCAN", "program": "our DFT code", "energy_above_hull_meV_per_atom": 60, "magnetic_order": "none"}, "run_times": {"this_property": ["Our DFT code, r²SCAN single point with Bader charges (14 atoms, 288 k-points): 29 s on 16 vCPUs (Intel Xeon)."]}}